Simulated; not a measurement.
{"formula": "Cs3SrMn2Br9", "space_group": "P-3m1", "property": "relaxed structure and formation energy", "method": {"name": "r²SCAN+U+rVV10 (U = 1.7 eV on Mn)", "program": "dft", "known_error": "On oxides and halides with a U in our tests, it missed measured formation enthalpies by 0.03 eV per atom and volumes by 2% on average. Its competing phases and elements may have used any of our builds. Put on one zero, their energies agreed within 0.13 meV per atom in nine of ten, but about one magnetic run in fifty ended in another state."}, "notes": ["A learned potential took the relaxation's first steps, and DFT finished it. No distortion of lower symmetry was looked for, except any that an order of spins or orbitals brings, so the crystal may be unstable against one.", "The hull is built from a list of measured and predicted phases of these elements, in the same method. Most of those were relaxed by a learned potential and then loosely by DFT, which in a few left the potential's cell as it was.", "The energies of the metals with a U, and of O₂, F₂ and Cl₂, each have a shift that is fitted to measured formation enthalpies.", "A label such as Cs1 counts that element's sites, in the structure's order.", "The formation energy is relative to bcc Cs, fcc Sr (ferromagnetic in r²SCAN+rVV10, unlike the real metal; the moments lower that metal by about 8 meV per Sr atom), Mn's fitted energy and solid Br₂.", "Our list of phases has no other structure of this formula, so none was compared.", "In our tests on five chlorides and bromides, the gap in r²SCAN with a U was up to 1.5 eV too narrow.", "r²SCAN+U+rVV10 can choose the wrong magnetic order, or give one to a crystal that really has none."], "structure": {"cell": {"a": 7.819, "c": 9.635}, "sites": [["Cs", "1a", 0, 0, 0], ["Cs", "2d", "1/3", "2/3", 0.3267], ["Sr", "1b", 0, 0, 0.5], ["Mn", "2d", "1/3", "2/3", 0.8448], ["Br", "3e", 0.5, 0, 0], ["Br", "6i", 0.1751, 0.8249, 0.6812]], "relaxed_in": "r²SCAN+U+rVV10 (U = 1.7 eV on Mn)", "before_relaxation": {"source": "a calculated one from the Alexandria database", "space_group": "P-3m1", "cell": {"a": 7.937, "c": 9.797}, "sites": [["Cs", "1a", 0, 0, 0], ["Cs", "2d", "1/3", "2/3", 0.3217], ["Sr", "1b", 0, 0, 0.5], ["Mn", "2d", "1/3", "2/3", 0.8438], ["Br", "3e", 0.5, 0, 0], ["Br", "6i", 0.1758, 0.8242, 0.6827]]}}, "values": {"formation_energy_eV_per_atom": -1.833, "energy_above_hull_meV_per_atom": 29, "band_gap_eV": 4.27, "gap_is_direct": false, "least_direct_gap_eV": 4.34, "density_g_per_cm3": 4.28, "volume_Å3_per_atom": 34.01, "magnetic_order": "antiferromagnetic", "kind_of_order_is_decided_in_this_method": true, "net_moment_μB_per_formula_unit": 0.0, "dimensions_of_bonding": 3, "is_polar": false, "nearest_neighbours_Å": {"Mn–Br": 2.66, "Sr–Br": 2.94, "Cs–Br": 3.87}, "neighbours": {"Cs1": "12 Br (6 at 3.88 and 6 at 3.91 Å) [CsBr₁₂ cuboctahedron]", "Cs2": "12 Br (3 at 3.87, 6 at 3.91 and 3 at 4.03 Å) [CsBr₁₂ cuboctahedron]", "Sr": "6 Br at 2.94 Å [SrBr₆ octahedron]", "Mn": "6 Br (3 at 2.66 and 3 at 2.71 Å) [MnBr₆ octahedron]", "Br1": "2 Mn at 2.71 Å (180° apart) and 4 Cs (2 at 3.87 and 2 at 3.91 Å)", "Br2": "1 Mn at 2.66 Å, 1 Sr at 2.94 Å and 4 Cs (1 at 3.88, 2 at 3.91 and 1 at 4.03 Å)"}, "lowest_mixture_of_other_formulas": [{"formula": "CsMnBr3", "space_group": "P6_3/mmc", "share_of_atoms": 0.667, "formation_energy_eV_per_atom": -1.643, "structure_is_from": "the Materials Project"}, {"formula": "CsSr2Br5", "space_group": "P2_1/c", "share_of_atoms": 0.267, "formation_energy_eV_per_atom": -2.363, "structure_is_by_analogy": true}, {"formula": "CsBr", "space_group": "Pm-3m", "share_of_atoms": 0.067, "formation_energy_eV_per_atom": -2.06, "structure_is_from": "the Materials Project"}], "energy_above_that_mixture_meV_per_atom": 29}, "notes_on_the_results": {"notes": ["Through its 6 Br, Sr shares corners with 6 Mn. Through its 6 Br, Mn shares corners with 3 Sr and 3 Mn (Mn–Br–Mn 180°). That count leaves out Cs.", "Occupations of the d shells' natural orbitals, out of 1 for each spin, with U = 1.7 eV on Mn: Mn, majority 1.00 × 3, 0.99 × 2 and minority 0.10 × 2, 0.03 × 3.", "The band gap is indirect, from A to Γ. The least direct gap lies at Γ."]}, "run_times": {"relaxation_and_ground_state": ["The learned potential PET-OMat, first guess at the structure, which DFT may not use (15 atoms): 6 s on 4 vCPUs (AMD EPYC).", "r²SCAN+U+rVV10 single point, 4 runs (15 atoms, spin-polarised): from 13 s (36 k-points, light settings) to 39 s (18 k-points, light settings) on 4 vCPUs (Intel Xeon), summing to 95 s.", "r²SCAN+U+rVV10 single point, 9 runs (spin-polarised): from 12 s (15 atoms, 100 k-points) to 24 s (30 atoms, 18 k-points, light settings) on 16 vCPUs (Intel Xeon), summing to 2.5 min.", "r²SCAN+U+rVV10 relaxation (15 atoms, 18 k-points, spin-polarised, 5 steps): 14 s on 16 vCPUs (Intel Xeon).", "r²SCAN+U+rVV10 single point with band energies, 2 runs (15 atoms, 100 k-points, spin-polarised): 31 s (bands at 24 k-points) and 49 s (bands at 44 k-points) on 16 vCPUs (Intel Xeon).", "Together these used 72 vCPU-minutes."]}}